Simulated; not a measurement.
{"property": "adsorption energy", "adsorbate": "NEt3", "adsorbate_name": "triethylamine", "adsorbate_formula": "C6H15N", "surface": "bare Mo(110)", "series": ["Adsorption of NEt3 on the close-packed faces of bare metals, changing the metal", "Adsorption of NEt3 on the metals, nitrides and oxides that meet in selective deposition, changing the surface"], "definition": "The energy of the slab with one adsorbate, less those of the relaxed clean slab and the free adsorbate, so that a negative one means binding. It has no zero-point, thermal or spin–orbit term.", "method": "Plane-wave PAW DFT, with a dipole correction and Gaussian smearing of 0.2 eV, extrapolated to none. r²SCAN+rVV10 relaxed the slabs at a cutoff of 570 eV with a Γ-centred 3×3 mesh. rev-vdW-DF2 and vdW-DF2 each relaxed the lowest structure and its references again, with no search of its own (so a looser form may be lower in it) and with the slab scaled to its own lattice, at 510 eV (570 for vdW-DF2). The free adsorbate is in a box, at Γ with 0.01 eV of smearing, relaxed from a conformer that the learned potential OrbMol chose. The DFT code's cutoffs are the middle of a smooth edge, and its single points have its search for lower electronic states. The slab's runs have no spin.", "slab": "The slab was cut from the bulk crystal, with 4 atomic layers. The lowest 2 are held at the bulk's places. Its cell has 64 Mo, and one adsorbate on one side, which is 0.89 per nm².", "search": "The learned potential PET-MAD with D3 and another learned potential proposed poses from 240 starts and 48 further moves. DFT took a few steps in 10 trials, and went on to relax 4. The search was for the whole molecule, and didn't look for its reactions, whose products may lie much lower. Starts were put in contact, so a barrier may lie between the gas and a structure here.", "known_errors": "Against 16 measured energies of NH₃ and small organic molecules on Cu, Ag, Au and Pt, r²SCAN+rVV10 failed our check. It missed them by 0.22 eV on average (31% of their mean), always binding too strongly, and changes between like cases by 0.22 eV (42%). The other methods' errors in the energies were 11% in rev-vdW-DF2, 34% in vdW-DF2 and 55% in RPBE (4 cases). Against the RPA on its own structures, on Cu, Ru, Mo and TiN, r²SCAN+rVV10 bound molecules more strongly by 0.42 eV on average (44%, in 38 cases), and atoms and radicals by 0.45 eV (12%, in 17). rev-vdW-DF2 did so by 21% and 13%. In 70 random cases, two searches that were at least as thorough as this one differed by over 0.05 eV in five (by up to 1.2 eV, or about 50%), and in a sixth only one of them found a minimum with the molecule whole. So a lower structure is missed in a few per cent or more. In 25 cases, 1.3 to 2 times the area moved the energy by 0.02 eV on average (1%), and 0.19 at most. On ten metallic faces two more held layers moved CO's and O's energies by 0.06 eV on average (2%), and by 0.13 at most.", "adsorption_energy_eV": {"r²SCAN+rVV10": -1.36, "rev-vdW-DF2": -1.14, "vdW-DF2": -0.67}, "agreement": "The 3 functionals agree on the sign. They span 0.69 eV, or 51% of r²SCAN+rVV10's value.", "log10_of_the_desorption_rate_per_s": {"about": "Only an estimate, which takes the binding energy for the barrier. Its prefactor of 1e16 per second is assumed, and could be off by two or three powers of ten. Each 0.1 eV of error in the energy is about another, and r²SCAN+rVV10 mostly binds too strongly, so the true rate is probably higher, and may lie outside the range. A reaction may come first.", "150 °C": {"r²SCAN+rVV10": 0, "range_over_the_functionals": [0, 8]}, "300 °C": {"r²SCAN+rVV10": 4, "range_over_the_functionals": [4, 10]}}, "in_r²SCAN+rVV10": {"geometry": {"about": "A bond here is a distance within 0.4 Å of the sum of two covalent radii, or 0.3 Å with H.", "binding": "Its N is bonded to 1 Mo of the surface.", "bonds_to_the_surface": {"adsorbate N (which had bonds to 3 C) to surface Mo": {"ang": [2.5], "bond_index_ICOBI": [0.27]}}, "height_of_its_lowest_N_over_the_outermost_Mo_ang": 2.59, "its_most_changed_bonds_free_and_adsorbed_ang": {"C–N": [[1.461, 1.495], [1.462, 1.491], [1.461, 1.49]], "C–H": [[1.091, 1.11], [1.091, 1.11], [1.091, 1.105], [1.106, 1.092]]}, "angles_free_and_adsorbed_deg": {"at its bonded N": [[111.1, 111.1, 111.1], [108.1, 108.1, 111.2]]}, "largest_move_in_the_slab_but_for_H_ang": {"Mo": 0.12}, "shortest_distance_to_its_periodic_images_ang": 5.63}, "parts_of_the_energy_eV": {"straining_the_slab": 0.1, "straining_the_adsorbate": 0.26, "between_its_periodic_images_without_the_slab": 0.0, "joining_the_two_in_those_shapes": -1.72}, "rVV10's_term_within_the_whole_eV": -0.7, "bader_charges_e": {"net_on_the_adsorbate's_atoms": -0.09, "at_its_closest_bonds_before_and_after": {"adsorbate N (which had bonds to 3 C)": [-1.02, -1.02], "surface Mo": [-0.07, 0.16]}}, "dipole_of_the_free_adsorbate_debye": 0.47, "work_function_clean_and_covered_eV": [4.74, 3.33], "d_band_centre_of_the_clean_site_from_the_fermi_level_eV": {"Mo": -0.22}, "other_relaxed_structures": [{"binding": "Its N is bonded to 1 Mo of the surface.", "closest_bonds": ["adsorbate N (which had bonds to 3 C) to surface Mo, 2.53 Å"], "energy_from_the_same_zero_eV": -1.29}, {"binding": "Its H is near enough to the surface's Mo for a long or partial bond.", "closest_bonds": ["adsorbate H (which had bonds to 1 C) to surface Mo, 2.18 Å"], "energy_from_the_same_zero_eV": -1.16}], "structure": {"about": "In Å, from the slab's nearest atom, with z along the outward normal.", "cell_ang": [[10.891, 0.0, 0.0], [-3.63, 10.268, 0.0], [0.0, 0.0, 28.0]], "adsorbate": ["C 0.57 0.34 3.00", "C 1.97 0.91 3.00", "N 2.09 2.34 2.58", "C 1.11 3.14 3.37", "C 1.32 4.63 3.35", "C 3.49 2.78 2.86", "C 4.00 2.72 4.30", "H 0.00 0.64 3.88", "H 0.61 -0.75 2.98", "H -0.02 0.71 2.14", "H 2.38 0.80 4.02", "H 2.64 0.32 2.35", "H 1.11 2.78 4.41", "H 0.12 2.91 2.96", "H 2.18 4.95 3.94", "H 0.43 5.14 3.72", "H 1.51 5.01 2.32", "H 3.58 3.80 2.48", "H 4.15 2.13 2.25", "H 4.97 3.22 4.32", "H 4.14 1.70 4.65", "H 3.34 3.24 4.99"], "nearest_atoms_of_the_slab": ["Mo 0.00 0.00 0.00", "Mo 4.56 2.56 -0.01", "Mo 0.92 5.14 -0.01", "Mo 2.75 -0.02 -0.03", "Mo 1.80 2.57 0.11", "Mo 3.65 5.17 -0.04", "Mo -0.91 2.58 -0.02", "Mo 5.47 -0.01 -0.01", "Mo 0.92 -2.58 -0.01", "Mo -2.73 0.01 -0.01", "Mo 2.73 7.72 0.00", "Mo 3.64 -2.57 -0.01", "Mo 7.28 2.57 0.00"]}}, "as_the_other_functionals_relaxed_it": {"rev-vdW-DF2": {"lattice_longer_by_percent": 0.1, "bond_from_its_N_to_Mo_ang": 2.51}, "vdW-DF2": {"lattice_longer_by_percent": 2.7, "binding": "Its N is near enough to the surface's Mo for a long or partial bond.", "distance_from_its_N_to_Mo_ang": 2.88}}, "orbital_levels_from_the_vacuum_eV": {"about": "An empty level within 1.2 eV of the vacuum is left out.", "r²SCAN+rVV10": {"free_adsorbate": {"highest_filled": -5.05}}}, "runs_below": "They are those on the slab with its adsorbate, and any that ran out of memory. The references' had like inputs, and are left out with their warnings. The first steps were stopped after six on purpose, which the DFT code can call a failure.", "run_times": ["relaxations with a learned potential, and not DFT (86 atoms): 32 s on one shared H100.", "search for poses with the learned potential PET-MAD-S 1.6.0 and D3 (86 atoms): 958 s on 16 vCPUs (AMD EPYC).", "r²SCAN+rVV10 first steps from several poses in the DFT code, 3 runs (86 atoms): 1,123 to 2,254 s each on 8 vCPUs (AMD EPYC).", "r²SCAN+rVV10 relaxation, 4 runs (86 atoms): 185 to 581 s each on 8 vCPUs (AMD EPYC).", "run in the DFT code that needed more memory, 2 runs: 310 to 575 s each on 8 vCPUs (AMD EPYC).", "r²SCAN+rVV10 single point (86 atoms): 461 s on 16 vCPUs (AMD EPYC).", "r²SCAN+rVV10 single point, 3 runs (86 atoms): 460 to 585 s each on 8 vCPUs (AMD EPYC).", "rev-vdW-DF2 relaxation (86 atoms): 706 s on 8 vCPUs (AMD EPYC).", "rev-vdW-DF2 single point (86 atoms): 178 s on 8 vCPUs (AMD EPYC).", "vdW-DF2 relaxation (86 atoms): 1,658 s on 8 vCPUs (AMD EPYC).", "vdW-DF2 single point (86 atoms): 95 s on 16 vCPUs (AMD EPYC)."]}